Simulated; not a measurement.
{"formula": "Tl2Ni(H2P2O7)2·2H2O", "space_group": "P-1", "property": "magnetic ordering temperature, exchange couplings and magnons", "method": {"name": "r²SCAN+U+rVV10 (U = 2.4 eV on Ni) fit to collinear orders' energies, with a classical Monte Carlo", "program": "The DFT code and UppASD 6.0.2", "known_error": "On oxides and fluorides with a U it was mostly too low, and came within a quarter of the measured ordering temperature for 7 of 9 in our first test but only 1 of 11 in a second, where it gave 0.1 to 2 times the measured one, and it was far too high for a ferromagnetic iodide."}, "notes": ["These values belong to the calculated collinear order, which may well not be the real one, and another order would have others.", "The couplings are from the energies of collinear orders, with the relaxed crystal held. 14 runs were made, in cells of up to 62 atoms. The k-meshes have 18 points.", "The model leaves out anisotropy, which can hold a collinear order against a small gain.", "The Curie–Weiss temperature is much rougher than an ordering temperature, and can have the wrong sign where couplings compete.", "A coupling's neighbours are the number of such pairs that an atom of its first site has, on average.", "With the same couplings, quantum spins S would have mean-field and Curie–Weiss temperatures (S + 1)/S times as large as these classical ones.", "With a U the couplings and magnons may still be too strong. Classical spins order too low, which can hide that in the temperature.", "The values leave out spin–orbit coupling.", "The remaining notes are on the crystal's structure and ground state.", "In our tests on oxides of divalent Mn or Ni, the gap in r²SCAN with a U was mostly too narrow, by up to 1.8 eV.", "With spin–orbit coupling a gap in r²SCAN+U+rVV10 is usually too narrow, so it needn't be nearer the real one than the gap without.", "r²SCAN+U+rVV10 can choose the wrong magnetic order, or give one to a crystal that really has none."], "caution": "Some of these results are doubtful; see the notes after them.", "structure": {"cell": {"a": 6.87, "b": 7.221, "c": 7.588, "alpha": 80.85, "beta": 70.3, "gamma": 85.49}, "sites": [["Tl", "2i", 0.4102, 0.7844, 0.1981], ["Ni", "1a", 0, 0, 0], ["H", "2i", 0.1117, 0.3312, 0.803], ["H", "2i", 0.1097, 0.1931, 0.6603], ["H", "2i", 0.2406, 0.4681, 0.0513], ["H", "2i", 0.4118, 0.2279, 0.4342], ["P", "2i", 0.1488, 0.2286, 0.2713], ["P", "2i", 0.2689, 0.7027, 0.7372], ["O", "2i", 0.0406, 0.2244, 0.7886], ["O", "2i", 0.0946, 0.7324, 0.6346], ["O", "2i", 0.1842, 0.1104, 0.1162], ["O", "2i", 0.2368, 0.51, 0.8527], ["O", "2i", 0.2238, 0.1455, 0.432], ["O", "2i", 0.2496, 0.4238, 0.184], ["O", "2i", 0.2627, 0.8629, 0.8436], ["O", "2i", 0.4651, 0.7058, 0.558]], "relaxed_in": "r²SCAN+U+rVV10 (U = 2.4 eV on Ni)", "starting_structure": "a calculated one from the Materials Project"}, "values": {"curie_temperature_K": null, "mean_field_temperature_K": null, "curie_weiss_temperature_K": -0.3, "model_keeps_the_order": false, "magnon_bandwidth_meV": null, "mean_spins_with_what_they_induce_μB": {"Ni": 2.0}, "chief_couplings": [{"pair": "Ni–Ni", "distance_Å": 6.87, "neighbours": 2, "J_meV": -0.01}, {"pair": "Ni–Ni", "distance_Å": 7.22, "neighbours": 2, "J_meV": -0.01}, {"pair": "Ni–Ni", "distance_Å": 7.59, "neighbours": 2, "J_meV": -0.02}, {"pair": "Ni–Ni", "distance_Å": 8.35, "neighbours": 2, "J_meV": 0.0}]}, "ground_state": {"method": "r²SCAN+U+rVV10", "program": "dft", "energy_above_hull_meV_per_atom": 0, "magnetic_order": "ferromagnetic", "kind_of_order_is_decided_in_this_method": false}, "notes_on_the_results": {"notes": ["They are fitted to E = −Σ J e·e over pairs of unit vectors, so a positive J favours parallel spins. There are 4 couplings, out to 8.3 Å, which take in those of longer bonds. The fit misses the energies by 0.00 meV per spin, where those energies span 0.07 meV per spin. One of the orders lies 0.07 meV per spin below the calculated order.", "All of one atom's couplings add up to: Ni −0.08 meV.", "Cooled in UppASD, the model ends in another collinear order, 0.07 meV per spin below this order. In that state the Ni–Ni pairs at 7.22 Å that are parallel in this order have a mean cosine of −1.00, and the Ni–Ni pairs at 7.59 Å that are parallel in this order have a mean cosine of −1.00.", "In a classical Monte Carlo (UppASD) the cooled state orders at 0.14 K, against 0.24 K in mean field. Since that state isn't the collinear order that was calculated, neither of its temperatures is given as a value.", "The remaining notes are on the crystal's structure and ground state.", "The crystal's strongest bonds, judged by their lengths, formed layers before its relaxation, and now form a three-dimensional network.", "The magnetic order is undecided, since the lowest states are too close to rank with confidence.", "The gap depends on the order: in r²SCAN+U+rVV10 and on the same k-points, another state, with opposed spins and no net moment, has a gap that is 0.06 eV wider."]}, "run_times": {"this_property": ["r²SCAN+U+rVV10 single point, 14 runs (62 atoms, 18 k-points, spin-polarised): 16 to 25 s each on 16 vCPUs (AMD EPYC), summing to 5.0 min.", "UppASD, classical Heisenberg Monte Carlo temperature scan with the model's ground state (1 spin and 4 couplings per cell, supercells of some thousands of spins): 19 s on 16 vCPUs (Intel Xeon).", "Together these used 85 vCPU-minutes."]}}